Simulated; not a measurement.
{"formula": "NaInMo2O8", "space_group": "P-1", "property": "relaxed structure and formation energy", "method": {"name": "r²SCAN", "program": "dft", "known_error": "On oxides and halides in our tests, it missed measured formation enthalpies by 0.07 eV per atom and volumes by 1% on average. Its competing phases and elements may have used any of our builds. Put on one zero, their energies agreed within 0.13 meV per atom in nine of ten, but about one magnetic run in fifty ended in another state."}, "notes": ["The hull is built from a list of measured and predicted phases of these elements, in the same method. Most of those were relaxed by a learned potential and then loosely by DFT, which in a few left the potential's cell as it was.", "In our tests the cohesive energies of 22 transition metals missed by 0.4 eV per atom on average, and a compound carries its elements' errors in proportion.", "A label such as Na1 counts that element's sites, in the structure's order.", "The formation energy is relative to bcc Na, tetragonal In, bcc Mo and O₂ molecules.", "In a wide-gap oxide of Ti, V, Nb, Ta, Mo or W, the gap in r²SCAN is typically 0 to 15% below the measured edge of absorption, by our tests."], "values": {"formation_energy_eV_per_atom": -2.106, "energy_above_hull_meV_per_atom": 0, "cohesive_energy_eV_per_atom": 5.23, "band_gap_eV": 4.19, "gap_is_direct": false, "least_direct_gap_eV": 4.25, "density_g_per_cm3": 4.03, "volume_Å3_per_atom": 15.72, "magnetic_order": "none", "dimensions_of_bonding": 3, "is_polar": false, "nearest_neighbours_Å": {"Mo–O": 1.71, "In–O": 2.13, "Na–O": 2.2}, "neighbours": {"Na1": "7 O (5 at 2.28 to 2.58 and 2 at 3.20 to 3.25 Å) [1 more O at 3.51 Å]", "Na2": "6 O at 2.20 to 2.75 Å", "In1 and In2": "6 O at 2.13 to 2.19 Å [InO₆ octahedron, angles 82 to 99°]", "Mo1, Mo2, Mo3 and Mo4": "4 O at 1.71 to 1.81 Å [MoO₄ tetrahedron, angles 104 to 114°]", "O1, O6 and O8": "1 Mo at 1.79 to 1.80 Å, 1 In at 2.13 to 2.19 Å and 1 Na at 2.42 to 2.70 Å", "O2": "1 Mo at 1.73 Å and 2 Na at 2.40 and 2.75 Å", "O3, O14 and O16": "1 Mo at 1.71 Å and 1 Na at 2.20 to 2.32 Å", "O4, O5, O10, O12 and O13": "1 Mo at 1.77 to 1.78 Å and 1 In at 2.13 to 2.15 Å (Mo–O–In 144 to 171°)", "O7": "1 Mo at 1.78 Å, 1 In at 2.15 Å (Mo–O–In 149°) and 1 Na at 3.20 Å", "O9, O11 and O15": "1 Mo at 1.80 to 1.81 Å, 1 In at 2.14 to 2.16 Å and 1 Na at 2.33 to 2.39 Å"}, "shortest_distances_of_other_pairs_Å": {"Na–Mo": 3.39, "In–Mo": 3.46, "Na–In": 3.47}, "lowest_mixture_of_other_formulas": [{"formula": "In2Mo3O12", "space_group": "P2_1/c", "share_of_atoms": 0.472, "formation_energy_eV_per_atom": -2.044, "structure_is_from": "the Materials Project"}, {"formula": "Na2Mo2O7", "space_group": "Cmce", "share_of_atoms": 0.458, "formation_energy_eV_per_atom": -2.205, "structure_is_from": "the Materials Project"}, {"formula": "In2O3", "space_group": "Ia-3", "share_of_atoms": 0.069, "formation_energy_eV_per_atom": -1.851, "structure_is_from": "the Materials Project"}], "energy_above_that_mixture_meV_per_atom": -2}, "measured": ["Measured: volume 15.82 Å³/atom (diffraction)."], "structure": {"cell": {"a": 7.142, "b": 7.149, "c": 15, "alpha": 91.97, "beta": 92.95, "gamma": 99.13}, "sites": [["Na", "2i", 0.0225, 0.1698, 0.3618], ["Na", "2i", 0.4549, 0.813, 0.8683], ["In", "2i", 0.1733, 0.8083, 0.114], ["In", "2i", 0.3128, 0.2173, 0.5849], ["Mo", "2i", 0.0233, 0.2628, 0.1174], ["Mo", "2i", 0.1612, 0.7282, 0.3616], ["Mo", "2i", 0.3413, 0.2747, 0.8451], ["Mo", "2i", 0.4566, 0.7459, 0.6124], ["O", "2i", 0.0097, 0.1662, 0.5778], ["O", "2i", 0.0972, 0.7957, 0.788], ["O", "2i", 0.0862, 0.4896, 0.3461], ["O", "2i", 0.1229, 0.1796, 0.8899], ["O", "2i", 0.1297, 0.5053, 0.1245], ["O", "2i", 0.1551, 0.777, 0.9721], ["O", "2i", 0.1837, 0.8372, 0.2572], ["O", "2i", 0.203, 0.1165, 0.105], ["O", "2i", 0.298, 0.9172, 0.6027], ["O", "2i", 0.318, 0.2653, 0.7269], ["O", "2i", 0.3238, 0.1892, 0.4419], ["O", "2i", 0.3361, 0.518, 0.5759], ["O", "2i", 0.3867, 0.7652, 0.4214], ["O", "2i", 0.4016, 0.5045, 0.8845], ["O", "2i", 0.4766, 0.8573, 0.1171], ["O", "2i", 0.4749, 0.2607, 0.277]], "relaxed_in": "r²SCAN", "before_relaxation": {"source": "a calculated one from the Materials Project", "space_group": "P-1", "cell": {"a": 7.285, "b": 7.291, "c": 15.064, "alpha": 92.01, "beta": 92.02, "gamma": 99.11}, "sites": [["Na", "2i", 0.0184, 0.1823, 0.3736], ["Na", "2i", 0.463, 0.8048, 0.8799], ["In", "2i", 0.1764, 0.8067, 0.1106], ["In", "2i", 0.3138, 0.221, 0.5864], ["Mo", "2i", 0.0286, 0.263, 0.1174], ["Mo", "2i", 0.165, 0.7308, 0.361], ["Mo", "2i", 0.343, 0.2677, 0.8493], ["Mo", "2i", 0.4517, 0.7465, 0.6143], ["O", "2i", 0.0123, 0.1752, 0.5748], ["O", "2i", 0.0822, 0.787, 0.783], ["O", "2i", 0.1029, 0.4926, 0.3434], ["O", "2i", 0.1189, 0.1801, 0.8914], ["O", "2i", 0.1383, 0.5036, 0.1181], ["O", "2i", 0.1592, 0.7814, 0.9678], ["O", "2i", 0.1837, 0.8393, 0.2551], ["O", "2i", 0.2041, 0.1133, 0.1018], ["O", "2i", 0.2976, 0.9203, 0.6026], ["O", "2i", 0.3262, 0.2571, 0.7296], ["O", "2i", 0.3274, 0.1946, 0.4418], ["O", "2i", 0.3267, 0.52, 0.5794], ["O", "2i", 0.3884, 0.7722, 0.4208], ["O", "2i", 0.4066, 0.4955, 0.8892], ["O", "2i", 0.4788, 0.8654, 0.1097], ["O", "2i", 0.4842, 0.2597, 0.2738]]}}, "notes_on_the_results": {"notes": ["DFT reaches this structure both by itself and after a learned potential has taken the relaxation's first steps. No distortion of lower symmetry was looked for, except any that an order of spins or orbitals brings, so the crystal may be unstable against one.", "Through its 7 O, Na1 shares edges with 1 Na, 2 In and 1 Mo, and corners with 1 Na, 1 In and 5 Mo. Through its 6 O, Na2 shares edges with 1 In and 1 Mo, and corners with 1 Na (Na–O–Na 134°), 1 In and 4 Mo. Through its 6 O, In1 shares an edge with 1 Na, and corners with 2 Na and 6 Mo. Through its 6 O, In2 shares edges with 2 Na, and corners with 6 Mo. Through their 4 O, Mo1 and Mo2 each share an edge with 1 Na, and corners with 2 Na and 3 In. Through its 4 O, Mo3 shares corners with 2 Na and 3 In. Through its 4 O, Mo4 shares corners with 3 Na and 3 In.", "Another structure of this formula, one built by analogy with a form of NaInW₂O₈, in space group P2/c, lies 3 meV per atom below the crystal, which counts as a tie, and its volume is about 22% smaller.", "The relaxed crystal is itself among the listed phases, one from the Materials Project, and the Materials Project or the COD lists a sample in its space group.", "No moments survive from a start with parallel spins.", "The band gap is indirect, from the zone-boundary point k = (−0.5, 0.5, 0.5) to Γ. The least direct gap lies at a point near k = (0.02, 0.08, 0.04). Here k is in the reciprocal axes of the conventional cell."]}, "run_times": {"relaxation_and_ground_state": ["The learned potential PET-MAD, first guess at the structure, which DFT may not use (48 atoms): 26 s on 4 vCPUs (AMD EPYC).", "r²SCAN single point, 2 runs (48 atoms): 15 s (60 k-points) and 23 s (16 k-points, spin-polarised) on 16 vCPUs (AMD EPYC).", "r²SCAN single point (48 atoms, 16 k-points, spin-polarised): 4 s on one H100 GPU.", "r²SCAN relaxation (48 atoms, 16 k-points, 7 steps): 29 s on 16 vCPUs (AMD EPYC).", "r²SCAN relaxation (48 atoms, 12 k-points, 6 steps): 58 s on 4 vCPUs (Intel Xeon 6975P-C).", "r²SCAN single point with band energies, 2 runs (48 atoms, 16 k-points): 4 s (bands at 29 k-points) and 4 s (bands at 61 k-points) on one H100 GPU.", "r²SCAN single point with band energies (48 atoms, 16 k-points, bands at 15 k-points): 58 s on 4 vCPUs (Intel Xeon 6975P-C).", "Together these used 27 vCPU-minutes and 11 s of an H100."]}}